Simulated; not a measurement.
{"formula": "Cs2TlMo3F12", "space_group": "C2/m", "property": "a calculation that gave no result", "of": {"calculation": "magnetocrystalline anisotropy", "settings": {"functional": "r2SCAN", "self-consistent": false}}, "method": {"name": "magnetocrystalline anisotropy, for the crystal as relaxed in r²SCAN+U (U = 2.7 eV on Mo)", "program": "dft"}, "notes": ["The remaining notes are on the crystal's structure and ground state.", "The gap in r²SCAN+U may be too narrow, but a U on Mo or W can also open a gap in a crystal that is really a metal.", "r²SCAN+U can choose the wrong magnetic order, or give one to a crystal that really has none."], "structure": {"cell": {"a": 13.623, "b": 7.776, "c": 8.196, "beta": 126.83}, "sites": [["Cs", "4i", 0.3996, 0, 0.6659], ["Tl", "2a", 0, 0, 0], ["Mo", "2c", 0, 0, 0.5], ["Mo", "4e", 0.25, 0.25, 0], ["F", "4i", 0.1152, 0, 0.419], ["F", "4i", 0.2583, 0, 0.1003], ["F", "8j", 0.0997, 0.2007, 0.7019], ["F", "8j", 0.1283, 0.3029, 0.0583]], "relaxed_in": "r²SCAN+U (U = 2.7 eV on Mo)", "starting_structure": "a calculated one from the Alexandria database"}, "ground_state": {"method": "r²SCAN+U", "program": "dft", "energy_above_hull_meV_per_atom": 6, "magnetic_order": "ferrimagnetic"}, "notes_on_the_results": {"notes": ["The anisotropy is not settled, since second variation couldn't be solved, and self-consistent runs alone aren't made for an order of so low a symmetry. The finest k-mesh has 27 points, with a smearing of 0.05 eV.", "The remaining notes are on the crystal's structure and ground state.", "The crystal's relaxation began in space group R-3m with 18 atoms in the primitive cell, and didn't keep that symmetry."]}, "run_times": {"this_calculation": ["r²SCAN single point with force-theorem magnetic anisotropy, stopped by an error (18 atoms, 3×3×3 k-mesh, spin-polarised): 40 s on 16 vCPUs (Intel Xeon).", "r²SCAN single point (18 atoms, 3×3×3 k-mesh, spin-polarised): 41 s on 4 vCPUs (Intel Xeon).", "pymatgen, Ewald sums of magnetic dipoles: 1 s on 4 vCPUs (Intel Xeon).", "Together these used 13 vCPU-minutes."]}}